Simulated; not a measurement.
{"formula": "Yb4As3", "space_group": "I-43d", "property": "a calculation that gave no result", "of": {"calculation": "a slab", "settings": {"faces": 3, "most_electrons": 2100, "hybrid_electrons": 1200, "states": true, "thickness": 12, "hybrid": false}, "face": "(2 1 1)", "cut": "1 of 2"}, "method": {"name": "a slab, for the crystal as relaxed in r²SCAN+rVV10", "program": "dft"}, "notes": ["The remaining notes are on the crystal's structure and ground state.", "r²SCAN binds trivalent Yb too weakly, by about 0.6 eV for each Yb atom beyond its usual error, and divalent YbCl₂ by 0.4, in our tests against measurement."], "caution": "The crystal's structure or ground state is in some doubt; see the notes after the results.", "structure": {"cell": {"a": 8.698}, "sites": [["Yb", "16c", 0.0684, 0.0684, 0.0684], ["As", "12a", 0.375, 0, 0.25]], "relaxed_in": "r²SCAN+rVV10", "starting_structure": "a calculated one from the Materials Project"}, "ground_state": {"method": "r²SCAN+rVV10", "program": "dft", "energy_above_hull_meV_per_atom": 0, "magnetic_order": "ferromagnetic", "kind_of_order_is_decided_in_this_method": false}, "notes_on_the_results": {"notes": ["The slab of (2 1 1) gave no values. A run needed more time or memory than it was given.", "The remaining notes are on the crystal's structure and ground state.", "The magnetic order is undecided, since the lowest states are too close to rank with confidence. DFT often gives a metal weak moments that the real one lacks, so this one's may not be real.", "r²SCAN puts ytterbium's filled 4f states too high, which often closes a gap, and then makes its magnetic order unreliable. In that functional the crystal's electrons nearly fill whole bands, so the real one may well be a semiconductor.", "Spin–orbit coupling takes the ground state's density of states at the Fermi level from 2.07 to 5.44 per eV per atom. So large a change may come from a sharp peak, and is then unreliable.", "Spin–orbit coupling takes the ground state's largest spin moment from 0.24 to 0.13 μB.", "Its moment on Yb probably comes from its 4f states lying too high, since divalent Yb has none."]}, "run_times": {"this_calculation": ["The learned potential PET-OMat, first guess at the structure, which DFT may not use (14 atoms): 11 s on 4 vCPUs (AMD EPYC).", "The learned potential PET-OMat, screening and relaxations of candidate slabs, 4 runs (at most 96 atoms): from 52 s (1 face) to 1.7 min (8 faces) on 16 vCPUs (AMD EPYC), summing to 4.9 min.", "r²SCAN+rVV10 relaxation in a fixed cell, 4 runs (spin-polarised, cell with vacuum): from 6.9 min (28 atoms, 25 k-points, 7 steps) to 27 min (56 atoms, 15 k-points, 6 steps) on 16 vCPUs, summing to 60 min.", "r²SCAN+rVV10 relaxation in a fixed cell, 2 runs (84 atoms, spin-polarised, cell with vacuum, 6 steps): 39 min (15 k-points) and 44 min (10 k-points) on 32 vCPUs (Intel Xeon).", "r²SCAN+rVV10 single point, 7 runs (spin-polarised): from 6.2 min (28 atoms, 64 k-points, cell with vacuum) to 43 min (28 atoms, 420 k-points) on 16 vCPUs, summing to 2.2 h.", "r²SCAN+rVV10 single point, 3 runs (spin-polarised, cell with vacuum): from 11 min (56 atoms, 32 k-points) to 42 min (84 atoms, 24 k-points) on 32 vCPUs, summing to 68 min.", "r²SCAN+rVV10 single point, unfinished (14 atoms, 760 k-points, spin-polarised): 5.0 h on 16 vCPUs (Intel Xeon).", "r²SCAN+rVV10 single point, with its SCF unconverged, 2 runs (28 atoms, 456 k-points, spin-polarised): 1.8 to 3.9 h each on 32 vCPUs (AMD EPYC).", "r²SCAN+rVV10 single point, out of memory (28 atoms, 456 k-points, spin-polarised): 2 s on 32 vCPUs (Intel Xeon).", "r²SCAN+rVV10 relaxation in a fixed cell, unfinished (84 atoms, 15 k-points, spin-polarised, cell with vacuum): 8.9 h on 32 vCPUs (Intel Xeon).", "Together these used 679 vCPU-hours."]}}